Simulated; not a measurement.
{"formula": "CaAl2Sb2O7", "space_group": "R32", "property": "Bader charges", "method": {"name": "r²SCAN, with Bader's analysis of the density", "program": "our DFT code", "known_error": "In our tests on over 100 crystals, our DFT code's and VASP's mean charges of an element differed by 0.01 e in the median, and by about 0.3 e at most, in perchlorates, where our DFT code's match a calculation with all the electrons."}, "notes": ["Sites are numbered by element in the order of the structure's list, and are given only where an element's atoms differ by 0.05 e or more.", "A Bader charge is not an oxidation state: in a salt it's usually smaller, and in an alloy it also counts how the atoms share the space.", "Our own script averages the atoms' charges, and gives any maximum of the density on a bond between two like atoms of a non-metal or metalloid to those atoms.", "The values leave out spin–orbit coupling.", "The remaining notes are on the crystal's structure and ground state.", "The gap in r²SCAN is typically 20 to 30% too narrow, by our tests."], "values": {"mean_charges_e": {"Ca": 1.69, "Al": 2.56, "Sb": 1.87, "O": -1.51}, "charges_of_unlike_sites_e": {"O1": -1.68, "O2": -1.48}, "mean_basin_volumes_Å3": {"Ca": 13.1, "Al": 3.5, "Sb": 21.5, "O": 17.0}}, "structure": {"cell": {"a": 5.271, "c": 22.7}, "sites": [["Ca", "3a", 0, 0, 0], ["Al", "6c", 0, 0, 0.4239], ["Sb", "6c", 0, 0, 0.2221], ["O", "3b", 0, 0, 0.5], ["O", "18f", -0.0004, 0.6311, 0.0654]], "relaxed_in": "r²SCAN", "starting_structure": "a calculated one, made by putting other elements into a structure from the Materials Project or the Crystallography Open Database and relaxing it with the learned potential PET-OMat"}, "ground_state": {"method": "r²SCAN", "program": "our DFT code", "energy_above_hull_meV_per_atom": 54, "magnetic_order": "none"}, "run_times": {"this_property": ["Our DFT code, r²SCAN single point with Bader charges (12 atoms, 196 k-points): 13 s on 4 vCPUs (AMD EPYC)."]}}